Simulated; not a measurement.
{"series": "On bare wurtzite ZnO(10-10), one Zn atom takes one OiPr after another", "what_changes": "their number", "about": "These values are gathered from the members' own records, and the series may have further members that aren't given here. A pair of members is compared in the methods that have both. The methods disagree on it if two put it in opposite orders, each by more than any stated margin, and it's otherwise too close to tell if one is within that margin. Signs are counted likewise. A percentage is null where the mean size is within the margin. Agreement between methods doesn't show that they're right.", "quantities": [{"quantity": "the energy to take up the last ligand from its acid, in eV", "methods_and_checks": ["A model of a step in thermal atomic layer etching. Materials and reagents are varied systematically, so this pair needn't be a known or workable etch. Each value is the energy of its equation's right side less the left, so a large positive one is a very unfavourable step. What isn't in square brackets is a gas. Each gas is the one written molecule, though some would condense or form dimers, as those of Al and Ga do strongly. Plane-wave PAW DFT, with no zero-point terms. Learned potentials proposed the structures, r²SCAN+rVV10 converged them, and any other method is a single point on those. RPBE has no dispersion term, so can put a state that dispersion binds, as it does a large adsorbed molecule, far too high. This sort missed our check against whether acetylacetone etches oxide powders continuously, a little or not at all, which tests only an order. Over 9 cases, the energy of an atom's whole removal from one flat face in r²SCAN+rVV10 put 7 of 20 like pairs (35%) in the measured order, where the mark was 75% and chance gives 50%. So these energies alone don't tell which oxides an acid etches. No other acid was tested. Split afterwards, 4 of 6 pairs of one valence were right, but only 3 of the other 14. The likely reason is that these energies lack the entropy of the gas that is used up, and so favour a metal that takes more ligands. With two or more ligands on the atom, one search alone can miss a far lower form. "], "members": [{"member": "1", "note": "[surface] + iPrOH → [Zn with 1 OiPr, 1 H]. OiPr is isopropoxide.", "r²SCAN+rVV10": -1.49, "HSE06-D3(BJ)": -1.4, "rev-vdW-DF2": -1.31, "RPBE": -0.64, "ωB97M-V": -1.52}, {"member": "2", "note": "[Zn with 1 OiPr, 1 H] + iPrOH → [Zn with 2 OiPr, 2 H]. With 2 OiPr, 1 of the surface's own O has changed site. That state's energy includes this, on which the methods can differ much. OiPr is isopropoxide.", "r²SCAN+rVV10": -1.69, "HSE06-D3(BJ)": -1.6, "rev-vdW-DF2": -1.41, "RPBE": -0.13, "ωB97M-V": -1.71}], "agreement": {"margin": 0.03, "all methods but RPBE": {"on_each_member's_sign": {"agree": 2, "disagree": 0}, "on_each_pair's_order": {"agree": 1, "disagree": 0}}, "all methods": {"on_each_member's_sign": {"agree": 2, "disagree": 0}, "on_each_pair's_order": {"agree": 0, "disagree": 1}}, "HSE06-D3(BJ) against r²SCAN+rVV10": {"on_each_member's_sign": {"agree": 2, "disagree": 0}, "on_each_pair's_order": {"agree": 1, "disagree": 0}, "mean_difference": 0.09, "mean_absolute_difference_as_percent_of_the_mean_size": 5.7, "mean_absolute_difference_in_changes_between_members_as_percent_of_their_mean_size": 0.0}, "rev-vdW-DF2 against r²SCAN+rVV10": {"on_each_member's_sign": {"agree": 2, "disagree": 0}, "on_each_pair's_order": {"agree": 1, "disagree": 0}, "mean_difference": 0.23, "mean_absolute_difference_as_percent_of_the_mean_size": 14.5, "mean_absolute_difference_in_changes_between_members_as_percent_of_their_mean_size": 50.0}, "ωB97M-V against r²SCAN+rVV10": {"on_each_member's_sign": {"agree": 2, "disagree": 0}, "on_each_pair's_order": {"agree": 1, "disagree": 0}, "mean_difference": -0.025, "mean_absolute_difference_as_percent_of_the_mean_size": 1.6, "mean_absolute_difference_in_changes_between_members_as_percent_of_their_mean_size": 5.0}, "RPBE against r²SCAN+rVV10": {"on_each_member's_sign": {"agree": 2, "disagree": 0}, "on_each_pair's_order": {"agree": 0, "disagree": 1}, "mean_difference": 1.21, "mean_absolute_difference_as_percent_of_the_mean_size": 75.8, "mean_absolute_difference_in_changes_between_members_as_percent_of_their_mean_size": 355.0}}}]}